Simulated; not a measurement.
{"property": "binding energies and charge levels of a defect pair", "host": "silicon", "formula": "Si", "space_group": "Fd-3m", "defect": "C on a site of Si next to Zn on a site of Si", "symbol": "C_Si–Zn_Si", "method": "The defects' values and the gaps are calculated by DFT, and not measured. The main ones are the hybrid HSE06's, with r²SCAN's beside them where those were obtained. The program is the DFT code, a plane-wave PAW code, at 420 eV, with one mean-value k-point in each supercell. In every functional the cell is held at r²SCAN's lattice, and the host's sites and the distances between them are r²SCAN's. At each charge r²SCAN relaxed many starts in the small cell (sites, bonds made or broken, spins and random moves), and the best of those in the main cell. HSE06 then relaxed the best few at the charges that might be stable, with further starts where a carrier might settle on one atom. In the main cell the lowest states' energies add r²SCAN's change from that k-point to a 2×2×2 mesh. Charged cells have Kumagai and Oba's correction (Phys. Rev. B 89, 195205), by our own code, with the static permittivity. Band edges are the perfect crystal's in the same functional, a hybrid's from a coarse mesh plus r²SCAN's change to a fine one, and they aren't shifted to the measured gap. As a check of the size, r²SCAN's lowest structures were relaxed again in the large cell. There is no spin–orbit coupling, dispersion term or vibrational energy. Each run's spin is collinear and fixed. Open shells with no net spin were tried only on dangling bonds in a covalent crystal, or where some moments had turned over by themselves. Holes on separate anions were mostly tried only with parallel spins, so their net spin is undecided.", "known_error": "Against 60 measured levels of pairs, most of them in Si and none a deep one in an oxide, this method's HSE06 missed by 0.09 eV on average and by at most 0.42, so close levels or spins may be in the wrong order, and 14 of the 60 came out metastable or at or beyond a band's edge. Against 18 measured binding energies HSE06 missed by 0.21 eV on average and by at most 0.74, nearly always binding too strongly. Other functionals' values weren't checked against measurements. Levels in wide-gap oxides and nitrides are probably less sure, since they move with the share of exact exchange. The large cell moved about 95% of r²SCAN's levels and bindings by 0.09 eV or less, though it tends to move a layered host's further. Searching 61 defects again, with three times the random moves, found a lower state in HSE06 for 5 of them, by 0.2 to 0.5 eV, and at 7 of 183 stable charges.", "definitions": "The two parts are nearest neighbours of their kinds of site, and an interstitial lies beside its partner or on an atom beside it. A binding energy is the separate parts' energy less the pair's, so it's positive where they attract. At a fixed charge the parts share it in the cheapest way that their counted states allow, which may leave a hole (h⁺) or an electron (e⁻) to the crystal. At a given Fermi level each has its own stable charge, and electrons come and go at that level. A neutral defect is the lowest of its neutral state and its charged ones with their carriers given to the crystal, at the band's edge or self-trapped. Each charge has the lowest sites, shape and spin that were found for it, so a level may join states on unlike sites. Levels are thermodynamic. Stable charges, structures and unlabelled values are HSE06's. A level at or just beyond an edge is of a localised state, and may lie inside the real gap, above all where HSE06's is too narrow. Another functional's values are for the same charges, from its own valence band, and may lie outside its own gap. They're left out where no such state was obtained in it, or its lowest isn't counted. A state isn't counted if a carrier has over 30% of its weight spread on the far half of the atoms, so shallow, hydrogen-like levels are missing, and such a donor or acceptor shows as charged across the gap. Nor is one in which the host breaks down at an extreme charge, by joining its anions with more holes than the parts bring or by further atoms leaving their sites, though most that have a milder charge's shape do count, as do most pairs with v_O at +2. Such states weren't searched in full. A state's energy is its cell's less the perfect cell's, with its electrons exchanged at the valence band's top and no reservoir for its atoms. Its nearest atoms are in Å from its middle. An atom's moment is the spin in its share of the cell, which can be a neighbour's dangling bond's. A small v is a vacancy.", "notes_with_values_in_HSE06_unless_they_name_another_method": ["Some of these results are doubtful; see the notes after them."], "band_gap_eV": {"HSE06": 1.14, "r2SCAN": 0.77}, "binding_energies": {"at_fixed_charge": [{"reaction": "C_Si(0) + Zn_Si(0) → C_Si–Zn_Si(0)", "binding_eV": {"HSE06": 0.71, "r2SCAN": 0.57, "r2SCAN_in_the_large_cell": 0.53}}, {"reaction": "C_Si(0) + Zn_Si(-1) → C_Si–Zn_Si(-1)", "binding_eV": {"HSE06": 0.67, "r2SCAN": 0.59, "r2SCAN_in_the_large_cell": 0.58}}, {"reaction": "C_Si(0) + Zn_Si(-2) → C_Si–Zn_Si(-2)", "binding_eV": {"HSE06": 0.64, "r2SCAN": 0.57, "r2SCAN_in_the_large_cell": 0.57}}], "by_fermi_level_in_HSE06": [{"fermi_level": "the valence band's top", "reaction": "C_Si(0) + Zn_Si(0) → C_Si–Zn_Si(0)", "binding_eV": {"HSE06": 0.71}}, {"fermi_level": "mid-gap", "reaction": "C_Si(0) + Zn_Si(-1) → C_Si–Zn_Si(-1)", "binding_eV": {"HSE06": 0.67}}, {"fermi_level": "the conduction band's bottom", "reaction": "C_Si(0) + Zn_Si(-2) → C_Si–Zn_Si(-2)", "binding_eV": {"HSE06": 0.64}}], "between_neutral_defects_in_HSE06": {"binding_eV": {"HSE06": 0.71}, "with_their_carriers_in_the_crystal": []}, "further_apart_in_r2SCAN": {"charge": -2, "about": "Some pairings beyond nearest neighbours, on the nearest pair's kinds of site, each relaxed once at its spin, with no search. A negative energy means that it's bound more strongly.", "pairings": [{"sites_apart_Å": 3.85, "energy_above_the_nearest_pair_eV": {"r2SCAN": 0.49}}, {"sites_apart_Å": 4.52, "energy_above_the_nearest_pair_eV": {"r2SCAN": 0.62}}, {"sites_apart_Å": 5.45, "energy_above_the_nearest_pair_eV": {"r2SCAN": 0.58}}]}}, "stable_charges_in_HSE06": [0, -1, -2], "charge_transition_levels": [{"transition": "(0/-1)", "above_valence_band_eV": {"HSE06": 0.36, "r2SCAN": 0.16, "r2SCAN_in_the_large_cell": 0.15}, "below_conduction_band_in_HSE06_eV": 0.79}, {"transition": "(-1/-2)", "above_valence_band_eV": {"HSE06": 0.65, "r2SCAN": 0.47, "r2SCAN_in_the_large_cell": 0.47}, "below_conduction_band_in_HSE06_eV": 0.49}], "parts_alone": {"C_Si": {"stable_charges_in_HSE06": [0], "charge_transition_levels": []}, "Zn_Si": {"stable_charges_in_HSE06": [0, -1, -2], "charge_transition_levels": [{"transition": "(0/-1)", "above_valence_band_eV": {"HSE06": 0.32, "r2SCAN": 0.18, "r2SCAN_in_the_large_cell": 0.2}, "below_conduction_band_in_HSE06_eV": 0.83}, {"transition": "(-1/-2)", "above_valence_band_eV": {"HSE06": 0.63, "r2SCAN": 0.45, "r2SCAN_in_the_large_cell": 0.46}, "below_conduction_band_in_HSE06_eV": 0.52}], "levels_at_or_just_beyond_an_edge_in_HSE06": [{"transition": "(+1/0)", "above_valence_band_eV": {"HSE06": 0.01, "r2SCAN": -0.06, "r2SCAN_in_the_large_cell": -0.04}, "below_conduction_band_in_HSE06_eV": 1.14}]}}, "states": [{"method": "HSE06, with r²SCAN's change to the finer mesh in its energy", "charge": 0, "stable_for_fermi_levels_eV": [0.0, 0.36], "net_spin_μB": 2, "structure": "One Zn lies 0.52 Å from a 4-fold site of Si, with 1 C at 2.07 Å and 6 Si at 2.55 to 3.21 Å. One C lies on a 4-fold site of Si, with 3 Si at 1.95 Å and 1 Zn at 2.07 Å. Those two atoms are 2.07 Å apart. Its largest moments, in μB, are 0.29 on Si, 0.28 on Si, 0.28 on Si and 0.26 on Zn.", "energy_eV": {"HSE06": -2293.99}, "of_which_Kumagai_Oba_correction_eV": 0, "nearest_atoms": ["Zn -0.60 0.60 -0.60", "C 0.60 -0.60 0.60", "Si -0.63 -1.67 1.67", "Si 1.66 -1.67 -0.63", "Si 1.66 0.63 1.66", "Si 0.43 2.26 -2.26", "Si -2.25 2.26 0.44", "Si -2.25 -0.44 -2.26"], "next_state_found": {"method": "HSE06, with r²SCAN's change to the finer mesh in its energy", "higher_by_eV": {"HSE06": 0.12}, "net_spin_μB": 0, "structure": "One Zn lies 0.54 Å from a 4-fold site of Si, with 1 C at 2.08 Å and 3 Si at 2.41 to 2.62 Å. One C lies on a 4-fold site of Si, with 3 Si at 1.94 to 1.95 Å and 1 Zn at 2.08 Å. Those two atoms are 2.08 Å apart."}}, {"method": "HSE06, with r²SCAN's change to the finer mesh in its energy", "charge": -1, "stable_for_fermi_levels_eV": [0.36, 0.65], "net_spin_μB": 1, "structure": "One Zn lies 0.48 Å from a 4-fold site of Si, with 1 C at 2.12 Å and 3 Si at 2.42 to 2.53 Å. One C lies on a 4-fold site of Si, with 3 Si at 1.94 Å and 1 Zn at 2.12 Å. Those two atoms are 2.12 Å apart. Its largest moments, in μB, are 0.22 on Si, 0.20 on Si and 0.13 on Zn.", "energy_eV": {"HSE06": -2293.632}, "of_which_Kumagai_Oba_correction_eV": 0.131, "nearest_atoms": ["Zn 0.59 -0.62 0.62", "C -0.59 0.62 -0.62", "Si 0.65 1.67 -1.68", "Si -1.65 -0.61 -1.68", "Si -1.65 1.67 0.61", "Si -0.44 -2.18 2.17", "Si 2.29 0.44 2.14", "Si 2.29 -2.16 -0.45"]}, {"method": "HSE06, with r²SCAN's change to the finer mesh in its energy", "charge": -2, "stable_for_fermi_levels_eV": [0.65, 1.14], "net_spin_μB": 0, "structure": "One Zn lies 0.43 Å from a 4-fold site of Si, with 1 C at 2.16 Å and 3 Si at 2.43 Å. One C lies on a 4-fold site of Si, with 3 Si at 1.93 Å and 1 Zn at 2.16 Å. Those two atoms are 2.16 Å apart.", "energy_eV": {"HSE06": -2292.979}, "of_which_Kumagai_Oba_correction_eV": 0.453, "nearest_atoms": ["Zn 0.62 -0.63 -0.62", "C -0.62 0.63 0.62", "Si 0.62 1.67 1.67", "Si -1.67 1.67 -0.62", "Si -1.66 -0.62 1.66", "Si 2.16 -2.16 0.47", "Si -0.47 -2.16 -2.17", "Si 2.16 0.46 -2.16"]}], "search": {"charges_tried": [-4, -3, -2, -1, 0, 1, 2], "r2SCAN_relaxations_in_the_small_cell": 251, "r2SCAN_relaxations_in_the_main_cell": 11, "HSE06_relaxations": 4}, "host_crystal": {"lattice": "relaxed in r²SCAN", "primitive_cell_Å": ["0.0000 2.7221 -2.7221", "-2.7221 -2.7221 0.0000", "0.0000 2.7221 2.7221"], "atoms_Å": ["Si -2.0415 0.6805 -2.0416", "Si -0.6805 2.0416 2.0416"], "static_permittivity_in_r2SCAN_xx_yy_zz": [11.7, 11.7, 11.7], "supercells": {"small": {"atoms": 64, "nearest_image_Å": 10.9}, "main": {"atoms": 216, "nearest_image_Å": 16.3, "matrix": [[-3, -6, -3], [-3, 0, 3], [-3, 0, -3]], "k_point": [0.23, -0.23, -0.25]}, "large": {"atoms": 512, "nearest_image_Å": 21.8}}}, "notes_on_the_results": {"notes_with_values_in_HSE06_unless_they_name_another_method": ["Zn_Si(+1) has another spin within 0.1 eV, so its spin is undecided."]}, "run_times": ["search of many r²SCAN relaxations, four at a time, in the small cell, 10 runs (64 atoms): 283 to 1,336 s each on 16 vCPUs (AMD EPYC, Intel Xeon).", "r²SCAN relaxation, in the main cell, 15 runs: 70 to 376 s each on 8 vCPUs (AMD EPYC).", "HSE06 band edges, in the primitive cell (2 atoms): 7 s on 32 vCPUs (AMD EPYC).", "r²SCAN band edges, in the primitive cell, 2 runs (2 atoms): 6 to 14 s each on 32 vCPUs (AMD EPYC).", "HSE06 relaxation, in the main cell, 5 runs: 7 to 17 s each on one H100.", "r²SCAN single point, in the main cell on 2×2×2 k-points, 12 runs: 87 to 308 s each on 16 vCPUs (AMD EPYC).", "r²SCAN single point, in the main cell, 4 runs: 59 to 146 s each on 8 vCPUs (AMD EPYC).", "r²SCAN relaxation, in the large cell: 113 s on 32 vCPUs (AMD EPYC).", "r²SCAN relaxation, in the large cell, 3 runs: 10 to 17 s each on one H100."]}